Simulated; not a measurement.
{"formula": "LaBiScO2", "space_group": "Cmcm", "property": "orbital make-up of the electronic states", "method": {"name": "r²SCAN, with Löwdin's projections of the states", "program": "our DFT code", "known_error": "In our tests on 61 crystals, our DFT code and VASP agreed within 0.05 eV on a centre and 1 point on a share nine times in ten, but another choice of orbitals often changes a share by 10 to 60% of itself, and typically moves a centre by 0.1 eV, or by 0.3 for an early metal's d and 0.7 for a metal's p."}, "notes": ["Our DFT code projects the states on free atoms' orbitals, made orthogonal by Löwdin's method, and our own script averages over energy, so counts and shares are approximate.", "A shell's centre is the mean energy of the middle 80% of its filled states, over all its element's atoms, and its marks are the means around their 10% and 90% points. Its count includes its share of the bonds, so a formally empty shell has one too.", "What a shell has below the lowest energy that is counted, as in the 2s bands of N, O and F, is left out, so its count can be short.", "Energies are from the Fermi level, and states are counted down to −12 eV, or −17 for Bi 6s. A shell may have gaps between its marks, so its centre is a mean and needn't be a level. Weight in a distant band can pull a mark far out, and the centre too.", "Densities of states are of both spins, and are converged to about 5%, except beside narrow peaks and in dips. Those at the Fermi level are averaged over about 0.1 eV, so beside a steep edge they take in its tail.", "The rest of the states lies in shells that aren't named, such as most elements' outer s, or in no orbital, as between the atoms. Most metals' empty p shells aren't projected on, so their neighbours' counts and shares take in part of that weight.", "The d shells of La and Sc are wide enough to take in part of the neighbours' states, so their weight in the filled states and at the Fermi level can be too high.", "The f shell of La is empty in the free atom, so its count is mixed in from other states, and its weight in the filled states and at the Fermi level depends much on the projection.", "These states are calculated without spin–orbit coupling, which would split Bi 6p."], "values": {"filled_shells": {"La 5d": {"electrons_per_atom": 1.5, "centre_eV": -4.38, "lower_mark_eV": -7.7, "upper_mark_eV": -1.3}, "La 4f": {"electrons_per_atom": 0.2, "centre_eV": -3.51, "lower_mark_eV": -5.8, "upper_mark_eV": -1.0}, "Bi 6s": {"electrons_per_atom": 1.8, "centre_eV": -10.57, "lower_mark_eV": -11.1, "upper_mark_eV": -9.1}, "Bi 6p": {"electrons_per_atom": 3.7, "centre_eV": -1.91, "lower_mark_eV": -3.4, "upper_mark_eV": -0.8}, "Sc 3d": {"electrons_per_atom": 1.3, "centre_eV": -4.68, "lower_mark_eV": -5.9, "upper_mark_eV": -1.5}, "O 2p": {"electrons_per_atom": 4.8, "centre_eV": -4.99, "lower_mark_eV": -5.9, "upper_mark_eV": -3.7}}, "states_at_the_fermi_level_per_eV_per_atom": 0.13, "mean_states_per_eV_per_atom_in_ranges_from_the_fermi_level": {"−1.5 to 0 eV": 0.24, "−0.3 to 0 eV": 0.13, "0 to 0.3 eV": 0.14, "0 to 1.5 eV": 0.15}, "shares_at_the_fermi_level_percent": {"Bi 6p": 67, "La 5d": 11, "Sc 3d": 7, "La 4f": 4, "O 2p": 3, "Bi 6s": 2, "the rest": 5}, "states_at_the_fermi_level_per_eV_per_atom_of_its_element": {"La 5d": 0.077, "La 4f": 0.029, "Bi 6s": 0.013, "Bi 6p": 0.45, "Sc 3d": 0.049, "O 2p": 0.01}}, "structure": {"cell": {"a": 5.533, "b": 13.656, "c": 5.449}, "sites": [["La", "4c", 0, 0.0949, 0.25], ["Bi", "4c", 0, 0.75, 0.25], ["Sc", "4c", 0, 0.4361, 0.25], ["O", "8e", 0.266, 0, 0]], "relaxed_in": "r²SCAN", "starting_structure": "a calculated one from the Alexandria database"}, "ground_state": {"method": "r²SCAN", "program": "our DFT code", "energy_above_hull_meV_per_atom": 103, "magnetic_order": "none"}, "notes_on_the_results": {"notes": ["Within 1.5 eV of the Fermi level the density of states, per eV and atom and averaged over about 0.1 eV, is highest (0.89) at the lower end of that range. Unaveraged, it is under 0.002, as in a gap or a very light band, from about +1.15 to +1.35 eV."]}, "run_times": {"this_property": ["Our DFT code, r²SCAN single point with density of states (10 atoms, 7×7×7 k-mesh, 2,028-point k-mesh for the density of states): 28 s on 16 vCPUs (Intel Xeon)."]}}